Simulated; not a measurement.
{"formula": "CaAgRuF6", "space_group": "P4_2nm", "property": "orbital make-up of the electronic states", "method": {"name": "r²SCAN, with Löwdin's projections of the states", "program": "our DFT code", "known_error": "In our tests on 61 crystals, our DFT code and VASP agreed within 0.05 eV on a centre and 1 point on a share nine times in ten, but another choice of orbitals often changes a share by 10 to 60% of itself, and typically moves a centre by 0.1 eV, or by 0.3 for an early metal's d and 0.7 for a metal's p."}, "notes": ["Our DFT code projects the states on free atoms' orbitals, made orthogonal by Löwdin's method, and our own script averages over energy, so counts and shares are approximate.", "A shell's centre is the mean energy of the middle 80% of its filled states, over all its element's atoms, and its marks are the means around their 10% and 90% points. Its count includes its share of the bonds, so a formally empty shell has one too.", "What a shell has below the lowest energy that is counted, as in the 2s bands of N, O and F, is left out, so its count can be short.", "Energies are from the valence-band top, and states are counted down to −12 eV. A shell may have gaps between its marks, so its centre is a mean and needn't be a level. Weight in a distant band can pull a mark far out, and the centre too.", "The shares of the highest filled and the lowest empty state are means over any states that are degenerate with them. Those within 0.3 eV can differ, since a flatter band nearby can outweigh that state.", "The rest of the states lies in shells that aren't named, such as most elements' outer s, or in no orbital, as between the atoms. Most metals' empty p shells aren't projected on, so their neighbours' counts and shares take in part of that weight.", "The empty d shell of Ca is projected on for the shares, and not for the counts.", "The d shell of Ca is wide enough to take in part of the neighbours' states, so its weight in the filled states can be too high.", "The remaining notes are on the crystal's structure and ground state.", "r²SCAN can choose the wrong magnetic order, or give one to a crystal that really has none."], "caution": "The crystal's structure or ground state is in some doubt; see the notes after the results.", "structure": {"cell": {"a": 5.111, "c": 10.389}, "sites": [["Ag", "2a", 0, 0, 0], ["Ca", "2a", 0, 0, 0.3299], ["Ru", "2a", 0, 0, 0.6651], ["F", "4c", 0.1764, 0.1764, 0.5142], ["F", "4c", 0.1905, 0.1905, 0.8071], ["F", "4c", 0.2252, 0.2252, 0.1734]], "relaxed_in": "r²SCAN", "starting_structure": "a calculated one from the Alexandria database"}, "values": {"filled_shells": {"Ag 4d": {"electrons_per_atom": 9.9, "centre_eV": -1.88, "lower_mark_eV": -3.4, "upper_mark_eV": -1.3}, "Ru 4d": {"electrons_per_atom": 6.0, "centre_eV": -2.39, "lower_mark_eV": -7.0, "upper_mark_eV": -0.1}, "F 2p": {"electrons_per_atom": 5.7, "centre_eV": -5.53, "lower_mark_eV": -6.9, "upper_mark_eV": -4.0}}, "shares_within_0.3_eV_of_the_valence_band_top_percent": {"Ru 4d": 76, "F 2p": 18, "Ag 4d": 4, "the rest": 2}, "shares_within_0.3_eV_of_the_conduction_band_bottom_percent": {"Ru 4d": 85, "F 2p": 13, "Ca 3d": 1, "the rest": 1}, "shares_of_the_highest_filled_state_percent": {"Ru 4d": 75, "F 2p": 20, "Ag 4d": 3, "the rest": 1}, "shares_of_the_lowest_empty_state_percent": {"Ru 4d": 84, "F 2p": 12, "Ca 3d": 2, "Ag 4d": 1, "the rest": 1}, "other_spins_edge_below_the_valence_band_top_eV": 0.4, "other_spins_edge_above_the_conduction_band_bottom_eV": 1.22, "top_and_bottom_have_opposite_spins": false}, "ground_state": {"method": "r²SCAN", "program": "our DFT code", "energy_above_hull_meV_per_atom": 70, "magnetic_order": "ferromagnetic", "kind_of_order_is_decided_in_this_method": false}, "notes_on_the_results": {"notes": ["The remaining notes are on the crystal's structure and ground state.", "The magnetic order is undecided, since the lowest states are too close to rank with confidence.", "Without a U, the gap in r²SCAN of a compound with moments on an open d shell can be several times too narrow.", "The ground state leaves out spin–orbit coupling, which is strong on Ru, and can change or remove the moments, and with them the order and any gap."]}, "run_times": {"this_property": ["Our DFT code, r²SCAN single point with density of states, 2 runs (18 atoms, 108 k-points, 726-point k-mesh for the density of states, spin-polarised): 63 to 64 s each on 16 vCPUs (AMD EPYC).", "Of these, the runs added for the analysis of the shells (methods run: r²SCAN) used 17 vCPU-minutes.", "Of these, the runs added for the analysis of the band edges (methods run: r²SCAN) used 17 vCPU-minutes.", "A calculation may also rest on runs that weren't added for it."]}}